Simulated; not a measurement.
{"material": "amorphous Si₃₈Ti₃₈Hf₂₄ oxide", "family": "amorphous high-κ oxides", "design": {"base": "Ti", "second": "Hf", "second_percent": 24, "third": "Si", "third_percent": 38, "fourth": null, "fourth_percent": 0, "nitrogen": 0}, "nominal_atomic_percent": {"Hf": 8.0, "O": 66.67, "Si": 12.67, "Ti": 12.67}, "method": "One cell of this glass, which learned potentials quenched from the melt and DFT then relaxed. One cell's values scatter about the glass's. Springs kept the hot anions from pairing. So fast a quench leaves more disorder than a real glass has, and the composition may really crystallise or unmix. VASP then calculated the cells in r²SCAN+rVV10 at one k-point, without spin. A cell counts as relaxed if no force is over 0.15 eV/Å. A learned potential proposes how the ions follow a strain or a field, and directions in which it slides are pinned. That can leave one cell's modulus a fifth too high. The moduli are Voigt's averages, an upper bound. Neighbours are counted within 1.32 times the cation's usual distance to its three nearest anions, and their means are over the cations. The mean bond length averages each kind of bond's median. The formation energy is from the elements' crystals and molecules, whose runs had their own cutoff and k-meshes, with no correction. The electrons' responses are plain r²SCAN's. The spectrum is of independent electrons on a finer mesh, with the empty bands raised by HSE06's shift. Tauc's line is fitted where α is 30,000 to 200,000 per cm, and no gap is given where it ends well below the cells' lowest transitions. The index is at 633 nm, from ε∞ in a finite field, with that spectrum's dispersion.", "check_against_measurements": {"summary": "Against measurements on dense films and bulk glasses of oxides and oxynitrides, this method's mean error, and its root-mean-square error in a change, were: density 1% low and 5% (45 cases); Young's modulus 18% low and 21% (29 cases); index 1% high and 3% (34 cases); dielectric constant κ 3% low and 37% (76 cases); Tauc gap 13% low and 23% (31 cases, and 1 with no value). Over amorphous materials of all sorts, they were 1% high and 2% for 50 bond lengths, and 1% high and 13% for 53 coordination numbers. No formation energy or thermal conductivity was compared.", "properties": {"density": {"bar": "met", "least_change_taken_as_resolved": "12%"}, "Young's modulus": {"bar": "missed, with an error in a change of 21% (23% among films), against a bar of 11% and 64% for predicting no change", "least_change_taken_as_resolved": "26%"}, "refractive index": {"bar": "missed, with an error in a change of 4.1% among films, against a bar of 3.5% and 19% for predicting no change", "least_change_taken_as_resolved": "7%"}, "dielectric constant κ": {"bar": "missed, with an error in a change of 37% (45% among films), against a bar of 15% and 90% for predicting no change", "least_change_taken_as_resolved": "57%"}, "Tauc gap": {"bar": "missed, with an error in a change of 23%, against a bar of 9% and 39% for predicting no change", "least_change_taken_as_resolved": "26%"}, "mean bond length": {"bar": "missed, with an error in a change of 2.7% among films, against a bar of 2% and 22% for predicting no change", "least_change_taken_as_resolved": "4%"}, "mean coordination number": {"bar": "missed, with an error in a change of 13% (15% among films), against a bar of 10% and 69% for predicting no change", "least_change_taken_as_resolved": "17%"}}}, "atoms_in_the_cell": {"Hf": 8, "O": 68, "Si": 13, "Ti": 13}, "density_g_per_cm3": 4.313, "youngs_modulus_gpa": 107.754, "mean_coordination": 4.941, "mean_bond_length_angstrom": 1.88, "formation_energy_ev_per_atom": -3.244, "static_dielectric_constant": 10.88, "refractive_index": 1.899, "tauc_gap_ev": 4.465, "bulk_modulus_gpa": 82.726, "shear_modulus_gpa": 41.996, "electronic_dielectric_constant": 3.482, "hse06_gap_between_levels_at_gamma_ev": 4.31, "failures": [], "structure_from_the_learned_potential": {"cubic_cell_side_angstrom": 11.039, "positions_angstrom": {"Hf": [[7.228, 11.024, 6.276], [1.265, 2.531, 6.717], [8.217, 5.233, 9.469], [1.877, 8.312, 1.679], [6.961, 6.13, 1.199], [3.154, 2.998, 9.878], [6.004, 3.703, 7.093], [5.799, 9.27, 8.691]], "O": [[1.936, 7.769, 10.622], [7.017, 8.94, 7.076], [6.495, 0.23, 8.27], [5.214, 0.538, 3.635], [0.462, 4.722, 6.615], [2.85, 1.052, 7.006], [0.694, 0.813, 0.826], [9.307, 9.816, 0.732], [5.911, 7.725, 1.734], [6.273, 6.046, 10.162], [2.558, 1.091, 10.044], [9.585, 10.163, 8.055], [7.57, 1.274, 4.553], [5.098, 6.404, 3.828], [2.697, 3.19, 5.574], [6.658, 2.328, 2.333], [5.894, 1.79, 6.416], [7.644, 4.203, 0.232], [2.595, 10.064, 0.948], [1.293, 0.959, 3.489], [1.681, 9.104, 7.671], [1.145, 10.142, 9.831], [5.095, 4.245, 5.23], [2.151, 3.975, 0.274], [4.367, 2.916, 0.425], [9.878, 0.517, 2.661], [0.625, 0.842, 7.794], [8.912, 0.695, 9.868], [0.514, 4.786, 3.845], [8.775, 6.548, 0.145], [0.196, 5.595, 10.874], [8.978, 10.355, 5.529], [0.076, 2.85, 2.149], [6.547, 1.777, 10.548], [5.149, 10.55, 6.066], [4.669, 7.686, 8.947], [10.548, 2.14, 5.828], [9.271, 7.868, 6.042], [4.571, 2.653, 8.389], [1.469, 3.591, 8.546], [7.611, 3.984, 5.806], [3.383, 3.937, 3.187], [3.018, 10.365, 4.598], [6.985, 6.717, 5.701], [5.321, 5.391, 7.807], [7.433, 10.785, 2.4], [2.747, 6.146, 1.3], [0.015, 7.487, 1.581], [7.504, 5.621, 3.055], [0.435, 7.481, 4.934], [9.829, 5.156, 1.95], [8.513, 1.384, 7.064], [3.421, 8.113, 2.82], [5.413, 9.034, 4.052], [0.94, 9.419, 3.144], [2.825, 5.736, 5.119], [9.222, 9.016, 3.265], [9.263, 3.435, 3.834], [7.324, 9.237, 9.915], [10.254, 8.306, 9.614], [1.189, 6.301, 8.632], [9.998, 4.663, 8.778], [0.411, 10.341, 5.43], [8.033, 6.67, 8.106], [5.412, 4.833, 1.439], [7.43, 3.499, 8.595], [4.083, 10.483, 8.572], [3.672, 5.269, 9.774]], "Si": [[4.965, 7.819, 3.053], [6.71, 0.97, 3.166], [7.879, 7.532, 6.76], [1.472, 10.528, 4.169], [10.241, 6.307, 0.895], [10.441, 4.072, 2.927], [4.621, 10.354, 4.535], [3.525, 4.304, 4.764], [4.964, 6.117, 9.188], [0.438, 4.908, 8.248], [1.799, 0.014, 11.037], [8.971, 10.262, 2.236], [0.223, 1.266, 2.292]], "Ti": [[6.512, 5.496, 4.508], [1.978, 5.849, 10.673], [9.048, 9.789, 9.957], [4.613, 0.968, 7.479], [7.611, 1.57, 9.123], [10.145, 0.206, 6.823], [2.112, 10.712, 8.251], [8.735, 2.625, 5.312], [3.6, 4.454, 1.508], [0.891, 8.202, 9.148], [6.278, 3.087, 0.74], [10.171, 8.884, 4.802], [1.026, 5.855, 5.17]]}}, "structure_relaxed_by_dft": {"cubic_cell_side_angstrom": 11.049, "positions_angstrom": {"Hf": [[7.228, 11.029, 6.29], [1.258, 2.543, 6.718], [8.212, 5.23, 9.477], [1.901, 8.316, 1.667], [6.98, 6.122, 1.207], [3.152, 3.01, 9.872], [5.992, 3.717, 7.106], [5.804, 9.299, 8.701]], "O": [[1.93, 7.779, 10.624], [7.027, 8.953, 7.086], [6.487, 0.235, 8.277], [5.211, 0.526, 3.646], [0.46, 4.714, 6.619], [2.847, 1.077, 7.009], [0.676, 0.779, 0.83], [9.307, 9.828, 0.741], [5.965, 7.726, 1.766], [6.282, 6.03, 10.188], [2.54, 1.1, 10.043], [9.585, 10.191, 8.083], [7.555, 1.272, 4.571], [5.122, 6.412, 3.856], [2.693, 3.202, 5.575], [6.652, 2.322, 2.333], [5.905, 1.792, 6.448], [7.651, 4.185, 0.228], [2.614, 10.061, 0.909], [1.297, 0.955, 3.484], [1.658, 9.128, 7.668], [1.133, 10.152, 9.828], [5.093, 4.251, 5.246], [2.157, 3.997, 0.262], [4.373, 2.937, 0.394], [9.885, 0.501, 2.685], [0.623, 0.852, 7.784], [8.912, 0.72, 9.893], [0.497, 4.752, 3.874], [8.789, 6.527, 0.138], [0.205, 5.578, 10.878], [8.995, 10.388, 5.541], [0.044, 2.838, 2.134], [6.523, 1.768, 10.542], [5.148, 10.562, 6.093], [4.69, 7.711, 8.999], [10.536, 2.149, 5.851], [9.336, 7.916, 6.134], [4.55, 2.689, 8.38], [1.468, 3.596, 8.557], [7.606, 3.981, 5.821], [3.397, 3.951, 3.18], [3.022, 10.36, 4.607], [7.078, 6.733, 5.673], [5.336, 5.424, 7.808], [7.436, 10.789, 2.417], [2.764, 6.163, 1.294], [0.027, 7.496, 1.551], [7.523, 5.59, 3.059], [0.436, 7.489, 4.897], [9.851, 5.165, 1.957], [8.504, 1.384, 7.072], [3.464, 8.141, 2.795], [5.438, 9.038, 4.089], [0.959, 9.423, 3.119], [2.816, 5.749, 5.11], [9.22, 9.012, 3.291], [9.249, 3.424, 3.836], [7.344, 9.248, 9.908], [10.257, 8.311, 9.624], [1.195, 6.302, 8.643], [9.998, 4.682, 8.781], [0.416, 10.342, 5.418], [8.008, 6.676, 8.125], [5.427, 4.833, 1.439], [7.42, 3.505, 8.596], [4.072, 10.502, 8.568], [3.688, 5.272, 9.789]], "Si": [[5.0, 7.828, 3.074], [6.706, 0.965, 3.177], [7.909, 7.554, 6.781], [1.481, 10.526, 4.159], [10.26, 6.304, 0.885], [10.433, 4.059, 2.931], [4.623, 10.353, 4.555], [3.526, 4.315, 4.761], [4.979, 6.133, 9.204], [0.436, 4.913, 8.253], [1.794, 0.014, 11.036], [8.975, 10.258, 2.254], [0.213, 1.254, 2.296]], "Ti": [[6.541, 5.495, 4.518], [1.982, 5.858, 10.677], [9.061, 9.805, 9.969], [4.612, 0.982, 7.489], [7.616, 1.576, 9.131], [10.14, 0.221, 6.829], [2.106, 10.737, 8.249], [8.728, 2.631, 5.326], [3.616, 4.464, 1.494], [0.886, 8.224, 9.152], [6.282, 3.078, 0.73], [10.19, 8.891, 4.82], [1.018, 5.859, 5.168]]}}, "run_times": ["melt and quench on the learned potential PET-MAD-S 1.6 (with VASP's single points, to correct its pressure), 4 runs (96 to 102 atoms): 7,144 to 7,929 s each on 4 vCPUs (AMD EPYC).", "r²SCAN+rVV10 relaxation in VASP, 6 runs (96 to 102 atoms): 396 to 1,461 s each on 16 vCPUs (AMD EPYC, Intel Xeon).", "r²SCAN response to a field in VASP, 4 runs (96 to 102 atoms): 834 to 1,687 s each on 16 vCPUs (AMD EPYC, Intel Xeon).", "r²SCAN+rVV10 force constants in VASP, 4 runs (96 to 102 atoms): 812 to 1,068 s each on 16 vCPUs (AMD EPYC, Intel Xeon).", "r²SCAN+rVV10 elastic constants in VASP, 5 runs (96 to 102 atoms): 1,096 to 5,237 s each on 16 vCPUs (AMD EPYC, Intel Xeon).", "HSE06 levels in VASP, 4 runs (96 to 102 atoms): 163 to 293 s each on 16 vCPUs (AMD EPYC, Intel Xeon).", "r²SCAN optical spectrum in VASP, 4 runs (96 to 102 atoms): 532 to 1,580 s each on 16 vCPUs (AMD EPYC, Intel Xeon).", "melt and quench on the learned potential PET-MAD-S 1.6, 2 runs (102 atoms): 4,267 to 4,796 s each on 4 vCPUs (Intel Xeon).", "r²SCAN+rVV10 elastic constants in VASP, with no result: 1,642 s on 16 vCPUs (AMD EPYC)."]}